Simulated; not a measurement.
{"formula": "RbKOs2O8", "space_group": "I-4m2", "property": "refractive index and optical absorption", "method": {"name": "r²SCAN by independent particles, moved to HSE06's gap, without excitons, local fields, phonons or spin–orbit coupling", "program": "dft", "known_error": "We have no test on magnets, and in our tests on 54 other crystals with direct gaps over 1.2 eV, it missed the refractive index measured below the gap by 3% on average."}, "notes": ["Spin–orbit coupling, which is left out, may change the gap and this spectrum.", "The onsets share the error of HSE06's gap. In our one test on a magnet of a 4d or 5d metal HSE06's gap was about 2 eV wider than the measured one, and in 44 magnetic insulators of 3d metals it missed by 0.7 eV on average.", "Coordinates of k are in the reciprocal axes of the conventional cell.", "The remaining notes are on the crystal's structure and ground state.", "The magnetic orders were compared without spin–orbit coupling, which is strong on Os, and can change which is lowest.", "r²SCAN can choose the wrong magnetic order, or give one to a crystal that really has none."], "caution": "Some of these results are doubtful; see the notes after them.", "values": {"refractive_index_at_long_wavelengths": 1.89, "electronic_permittivity": 3.58, "refractive_index_at_589_nm": 1.38, "refractive_index_at_589_nm_by_polarisation": {"across c": 1.26, "along c": 1.59}, "birefringence_at_long_wavelengths": 0.064, "birefringence_at_589_nm": 0.327, "abbe_number": null, "onset_of_direct_absorption_at_1_per_μm_eV": 1.64, "onset_above_band_gap_eV": 0.07, "onset_of_direct_absorption_at_10_per_μm_eV": 1.77, "direct_absorption_at_589_nm_per_μm": 0, "efficiency_of_an_ideal_solar_cell_0.5_μm_thick_by_direct_absorption_percent": 12.4}, "structure": {"cell": {"a": 8.16, "c": 7.317}, "sites": [["Rb", "2a", 0, 0, 0], ["K", "2c", 0, 0.5, 0.25], ["Os", "2b", 0, 0, 0.5], ["Os", "2d", 0, 0.5, 0.75], ["O", "8i", 0.18, 0, 0.628], ["O", "8i", 0.3317, 0, 0.1041]], "relaxed_in": "r²SCAN", "starting_structure": "a calculated one from the Alexandria database"}, "ground_state": {"method": "r²SCAN", "program": "dft", "energy_above_hull_meV_per_atom": 43, "magnetic_order": "ferromagnetic"}, "notes_on_the_results": {"notes": ["Every transition is moved up by 1.34 eV, which makes the least direct gap 1.59 eV, as in HSE06. The band gap in HSE06 is 1.57 eV, and without phonons nothing is absorbed between the two.", "The transition across r²SCAN's least direct gap, at the zone-boundary point k = (1, 0, 0), is forbidden or nearly so: its Kane energy 2|p|²/m is under 0.01 eV. No transition at that point up to 3.0 eV higher has a mean Kane energy of 1 eV.", "The polarisations' onsets lie close together: their spread, from where one reaches 1 per μm to where all do, is 0.05 eV.", "Up to 9 eV, the mean ε₂, smoothed by 0.1 eV, has 5 peaks, of which the lowest in energy and the most prominent are 4.3 at 1.8 eV, 0.52 at 4.0 eV, 5.0 at 5.4 eV and 3.6 at 7.9 eV.", "The mean index rises by 0.6631 from 656 to 486 nm, for an Abbe number of 0.6, which doesn't count, since the crystal absorbs at or near those wavelengths.", "Sunlight (AM1.5G) offers 26.6 mA/cm² above the band gap of 1.57 eV, of which a film 500 nm thick on a mirror, with no reflection at its front, absorbs 10.8. With only the radiative loss of a perfect absorber with that gap, a film's efficiency would be 12.4%. That is as uncertain as the absorption near the edge.", "The shift exceeds the gap that it corrects, so the strength of the absorption near the edge is uncertain. Where that absorption is strong, the index is uncertain too, even at long wavelengths. In a magnet one shift for all transitions is crude, and those within an ion's own shell, which colour many such crystals, are missing. If p, d or f levels of Os form a band edge, spin–orbit coupling mixes them, which can brighten a weak or forbidden transition, though not one that parity forbids.", "HSE06 can hold up moments and open a false gap in a compound of a 4d or 5d metal that is really a metal, as many ruthenates and molybdates are.", "The remaining notes are on the crystal's structure and ground state.", "Without a U, the gap in r²SCAN of a compound with moments on an open d shell can be several times too narrow."]}, "run_times": {"this_property": ["HSE06 single point with band energies (12 atoms, 3×3×3 k-mesh, bands at 4 k-points, spin-polarised): 16 s on 16 vCPUs (AMD EPYC).", "r²SCAN single point with independent-particle optics (12 atoms, 256 k-points, 108 bands, k·p interpolation between the k-points, spin-polarised): 94 s on 4 vCPUs (Intel Xeon).", "r²SCAN single point with independent-particle optics (12 atoms, 256 k-points, 1 k-point for the optics, 26 empty bands, spin-polarised): 67 s on 4 vCPUs (Intel Xeon).", "Together these used 15 vCPU-minutes."]}}